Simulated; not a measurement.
{"formula": "TiVO4", "space_group": "C2/m", "property": "dielectric response", "method": {"name": "PBEsol+U (U = 2.4 eV on V) perturbation theory, at 0 K, in its magnetic order", "program": "dft", "known_error": "In our tests of PBEsol on magnetic insulators, nearly all with a U, the electronic permittivity was typically 17% above the measured one (17 crystals, whose mean errors ran from 5 to 40%), and the static one typically 15% off, mostly too high, and at worst by about 43% (19, many measured at room temperature)."}, "notes": ["The indices and the reflectance, at normal incidence, hold well below the gap and above the vibrations, and the polarisability is by Clausius and Mossotti's relation. A single permittivity is a mean over directions, and the single index and the reflectance follow from the mean electronic permittivity. The principal indices are listed lowest first, and the birefringence is their spread.", "Tensors have x along a and y in the plane of a and b, and a Born tensor is that of the atom at its site's listed position, with a row for each direction of the field. An element's sites are numbered in the structure's order.", "The listed frequencies are harmonic, at Γ and transverse, with each degenerate set given once. Stability away from Γ wasn't calculated.", "The remaining notes are on the crystal's structure and ground state.", "r²SCAN+U can choose the wrong magnetic order, or give one to a crystal that really has none.", "A U can give moments to a compound with one d electron that really has none, as it does the metal SrVO₃, and VO₂, whose ions really pair."], "caution": "Some of these results are doubtful; see the notes after them.", "values": {"static_permittivity": 26.4, "electronic_permittivity": 6.62, "ionic_permittivity": 19.7, "refractive_index": 2.57, "principal_refractive_indices": [2.507, 2.597, 2.615], "birefringence": 0.108, "reflectance_below_the_gap": 0.194, "electronic_polarisability_Å3_per_formula_unit": 10.9, "static_permittivity_tensor": [[18.7, 0, 5.2], [0, 27.2, 0], [5.2, 0, 33.2]], "electronic_permittivity_tensor": [[6.42, 0, 0.24], [0, 6.74, 0], [0.24, 0, 6.7]], "born_charges_e": [{"site": "Ti", "mean": 6.01, "tensor": [[5.3, 0, 1.32], [0, 6.28, 0], [0.61, 0, 6.44]]}, {"site": "V", "mean": 4.91, "tensor": [[4.55, 0, -0.22], [0, 4.34, 0], [0.08, 0, 5.83]]}, {"site": "O1", "mean": -2.74, "tensor": [[-4.5, 0, -0.62], [0, -0.81, 0], [-0.4, 0, -2.91]]}, {"site": "O2", "mean": -2.67, "tensor": [[-0.91, 0, -0.42], [0, -0.97, 0], [-0.31, 0, -6.14]]}, {"site": "O3", "mean": -2.61, "tensor": [[-1.9, 0, 0.13], [0, -3.9, 0], [0.15, 0, -2.03]]}, {"site": "O4", "mean": -2.89, "tensor": [[-2.55, 0, -0.19], [0, -4.94, 0], [-0.12, 0, -1.2]]}], "infrared_active_frequencies_cm-1": [181, 215, 242, 275, 287, 291, 323, 394, 432, 459, 471, 504, 583, 698, 860], "permittivity_that_each_adds": [2.72, 2.34, 0.02, 5.75, 0.06, 0.8, 0.75, 1.02, 0.63, 0.73, 3.26, 0.64, 0.01, 0.48, 0.52], "other_optical_frequencies_cm-1": [125, 139, 152, 188, 212, 232, 258, 286, 347, 394, 417, 445, 476, 503, 528, 647, 692, 857], "highest_polar_longitudinal_frequency_cm-1": 1010}, "structure": {"cell": {"a": 12.203, "b": 3.741, "c": 6.449, "beta": 106.91}, "sites": [["Ti", "4i", 0.1006, 0, 0.197], ["V", "4i", 0.1982, 0, 0.7809], ["O", "4i", 0.0576, 0, 0.8724], ["O", "4i", 0.1338, 0, 0.5147], ["O", "4i", 0.2614, 0, 0.1455], ["O", "4i", 0.3594, 0, 0.7855]], "relaxed_in": "r²SCAN+U (U = 1.4 eV on Ti and 1 eV on V)", "starting_structure": "a calculated one from the Alexandria database"}, "ground_state": {"method": "r²SCAN+U", "program": "dft", "energy_above_hull_meV_per_atom": 2, "magnetic_order": "ferromagnetic", "kind_of_order_is_decided_in_this_method": false}, "notes_on_the_results": {"notes": ["Perturbation theory here doesn't take r²SCAN+U with spin, so the crystal was relaxed again in PBEsol+U, with a U of 2.4 eV on V. These results are for that crystal, and the structure that is given is the one from which it began. The new cell is 0.9% smaller, and its gap on the k-mesh is 1.08 eV.", "Of the 19.7 that the ions add to the mean permittivity, 5.75 comes from the vibration at 275 cm⁻¹ (kinetic energy 61% O and 34% Ti), 3.26 from that at 471 cm⁻¹ (81% O and 16% V) and 2.72 from that at 181 cm⁻¹ (56% Ti, 23% V and 21% O). The polar vibrations' mean frequency, weighted by what each adds and taken over inverse squares, is 275 cm⁻¹.", "The lowest optical vibration's kinetic energy is 75% Ti, 14% O and 11% V, and the highest one's 87% O and 12% V.", "With so narrow a gap the electronic permittivity can be far off.", "The structure's symmetry forbids piezoelectricity.", "The remaining notes are on the crystal's structure and ground state.", "The magnetic order is undecided, since the lowest states are too close to rank with confidence."]}, "run_times": {"this_property": ["PBEsol+U single point, 5 runs (12 atoms, spin-polarised): from 6 s (36 k-points, light settings) to 60 s (288 k-points) on 4 vCPUs, summing to 1.8 min.", "PBEsol+U search for the lowest filling of the orbitals, 2 runs (12 atoms, 16 k-points, spin-polarised, light settings): 5 to 29 s each on 4 vCPUs (AMD EPYC).", "PBEsol+U relaxation (12 atoms, 72 k-points, spin-polarised, 9 steps): 23 s on 16 vCPUs (AMD EPYC).", "PBEsol+U single point with band energies, 3 runs (12 atoms, 288 k-points, spin-polarised): from 8 s (bands at 68 k-points) to 11 s (bands at 144 k-points) on 16 vCPUs (AMD EPYC), summing to 28 s.", "PBEsol+U DFPT Γ-point phonons, permittivity and Born charges with their ground state (12 atoms, 160 k-points, 320-point k-mesh for the field's response in a reduced basis, spin-polarised): 6.9 min on 16 vCPUs (AMD EPYC).", "Together these used 2.2 vCPU-hours."]}}